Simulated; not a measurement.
{"formula": "Fe2SbAs3", "space_group": "Pm", "property": "orbital make-up of the electronic states", "method": {"name": "r²SCAN, with Löwdin's projections of the states", "program": "our DFT code", "known_error": "In our tests on 61 crystals, our DFT code and VASP agreed within 0.05 eV on a centre and 1 point on a share nine times in ten, but another choice of orbitals often changes a share by 10 to 60% of itself, and typically moves a centre by 0.1 eV, or by 0.3 for an early metal's d and 0.7 for a metal's p."}, "notes": ["Our DFT code projects the states on free atoms' orbitals, made orthogonal by Löwdin's method, and our own script averages over energy, so counts and shares are approximate.", "A shell's centre is the mean energy of the middle 80% of its filled states, over all its element's atoms, and its marks are the means around their 10% and 90% points. Its count includes its share of the bonds, so a formally empty shell has one too.", "Energies are from the Fermi level, and states are counted down to −12 eV, or −17 for Sb 5s, Sb 5p, As 4s and As 4p. A shell may have gaps between its marks, so its centre is a mean and needn't be a level. Weight in a distant band can pull a mark far out, and the centre too.", "Densities of states are of both spins, and are converged to about 5%, except beside narrow peaks and in dips. Those at the Fermi level are averaged over about 0.1 eV, so beside a steep edge they take in its tail.", "The rest of the states lies in shells that aren't named, such as most elements' outer s, or in no orbital, as between the atoms. Most metals' empty p shells aren't projected on, so their neighbours' counts and shares take in part of that weight.", "These states are calculated without spin–orbit coupling, which would split Sb 5p.", "The remaining notes are on the crystal's structure and ground state.", "r²SCAN puts the magnetic metals Cr, Fe and Co too low in energy beside many of their compounds, so one that has been made can seem unstable, most of all where that element is among its competing phases.", "r²SCAN can give a metal moments that are too large, or that the real one lacks, and can choose the wrong order."], "caution": "The crystal's structure or ground state is in some doubt; see the notes after the results.", "values": {"filled_shells": {"Fe 3d": {"electrons_per_atom": 6.9, "centre_eV": -2.05, "lower_mark_eV": -4.1, "upper_mark_eV": -0.5}, "Sb 5s": {"electrons_per_atom": 1.7, "centre_eV": -9.41, "lower_mark_eV": -12.3, "upper_mark_eV": -4.4}, "Sb 5p": {"electrons_per_atom": 3.2, "centre_eV": -3.46, "lower_mark_eV": -8.2, "upper_mark_eV": -1.0}, "As 4s": {"electrons_per_atom": 1.7, "centre_eV": -11.01, "lower_mark_eV": -13.1, "upper_mark_eV": -6.5}, "As 4p": {"electrons_per_atom": 3.5, "centre_eV": -3.41, "lower_mark_eV": -7.1, "upper_mark_eV": -1.1}}, "states_at_the_fermi_level_per_eV_per_atom": 0.21, "mean_states_per_eV_per_atom_in_ranges_from_the_fermi_level": {"−1.5 to 0 eV": 0.87, "−0.3 to 0 eV": 0.47, "0 to 0.3 eV": 0.21, "0 to 1.5 eV": 0.38}, "shares_at_the_fermi_level_percent": {"Fe 3d": 63, "As 4p": 22, "Sb 5p": 8, "As 4s": 2, "Sb 5s": 1, "the rest": 4}, "states_at_the_fermi_level_per_eV_per_atom_of_its_element": {"Fe 3d": 0.4, "Sb 5s": 0.009, "Sb 5p": 0.098, "As 4s": 0.008, "As 4p": 0.093}}, "structure": {"cell": {"a": 5.26, "b": 3.178, "c": 6.168, "beta": 90.99}, "sites": [["Fe", "1a", 0, 0, 0], ["Fe", "1b", 0.4694, 0.5, 0.5182], ["Sb", "1a", 0.8109, 0, 0.3695], ["As", "1a", 0.1839, 0, 0.6618], ["As", "1b", 0.3071, 0.5, 0.1337], ["As", "1b", 0.6845, 0.5, 0.8793]], "relaxed_in": "r²SCAN", "starting_structure": "a calculated one from the Open Quantum Materials Database"}, "ground_state": {"method": "r²SCAN", "program": "our DFT code", "energy_above_hull_meV_per_atom": 61, "magnetic_order": "ferrimagnetic", "kind_of_order_is_decided_in_this_method": false}, "notes_on_the_results": {"notes": ["Within 1.5 eV of the Fermi level the density of states, per eV and atom and averaged over about 0.1 eV, is highest (1.27) at −1.30 eV. Within 1.5 eV of the Fermi level it is lowest (0.19) at +0.05 eV.", "The remaining notes are on the crystal's structure and ground state.", "The magnetic order is undecided, since the lowest states are too close to rank with confidence."]}, "run_times": {"this_property": ["Our DFT code, r²SCAN single point with density of states (6 atoms, 462 k-points, 3,003-point k-mesh for the density of states, spin-polarised): 1.9 min on 16 vCPUs (AMD EPYC)."]}}